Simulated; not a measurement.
{"formula": "C12H12N2O8U", "space_group": "P-1", "property": "orbital make-up of the electronic states", "method": {"name": "r²SCAN+rVV10, with Löwdin's projections of the states", "program": "our DFT code", "known_error": "In our tests on 61 crystals, our DFT code and VASP agreed within 0.05 eV on a centre and 1 point on a share nine times in ten, but another choice of orbitals often changes a share by 10 to 60% of itself, and typically moves a centre by 0.1 eV, or by 0.3 for an early metal's d and 0.7 for a metal's p."}, "notes": ["Our DFT code projects the states on free atoms' orbitals, made orthogonal by Löwdin's method, and our own script averages over energy, so counts and shares are approximate.", "A shell's centre is the mean energy of the middle 80% of its filled states, over all its element's atoms, and its marks are the means around their 10% and 90% points. Its count includes its share of the bonds, so a formally empty shell has one too.", "What a shell has below the lowest energy that is counted, as in the 2s bands of N, O and F, is left out, so its count can be short.", "Energies are from the valence-band top, and states are counted down to −12 eV. A shell may have gaps between its marks, so its centre is a mean and needn't be a level. Weight in a distant band can pull a mark far out, and the centre too.", "In reality the 5f states of U are much changed by spin–orbit coupling and by correlation, which are left out, so their figures are only a rough guide.", "The shares of the highest filled and the lowest empty state are means over any states that are degenerate with them. Those within 0.3 eV can differ, since a flatter band nearby can outweigh that state.", "The rest of the states lies in shells that aren't named, such as most elements' outer s, or in no orbital, as between the atoms. Most metals' empty p shells aren't projected on, so their neighbours' counts and shares take in part of that weight.", "The d shell of U is wide enough to take in part of the neighbours' states, so its weight in the filled states can be too high.", "The remaining notes are on the crystal's structure and ground state.", "In a crystal of molecules, the gap in r²SCAN+rVV10 was typically 35 to 45% narrower than by G₀W₀ in our tests.", "With spin–orbit coupling a gap in r²SCAN+rVV10 is usually too narrow, so it needn't be nearer the real one than the gap without."], "structure": {"cell": {"a": 5.521, "b": 7.062, "c": 9.684, "alpha": 105.22, "beta": 105.7, "gamma": 99.54}, "sites": [["N", "2i", 0.2515, 0.4541, 0.7202], ["H", "2i", 0.0609, 0.4599, 0.8762], ["H", "2i", 0.3505, 0.7748, 0.308], ["H", "2i", 0.3786, 0.912, 0.5836], ["H", "2i", 0.4124, 0.4266, 0.55], ["H", "2i", 0.4847, 0.2253, 0.9808], ["H", "2i", 0.4992, 0.6307, 0.8597], ["U", "1a", 0, 0, 0], ["C", "2i", 0.0151, 0.1619, 0.3063], ["C", "2i", 0.0176, 0.2434, 0.4642], ["C", "2i", 0.0425, 0.3968, 0.758], ["C", "2i", 0.1883, 0.7355, 0.3465], ["C", "2i", 0.2021, 0.8124, 0.4962], ["C", "2i", 0.2388, 0.378, 0.5762], ["O", "2i", 0.1801, 0.9741, 0.7905], ["O", "2i", 0.1935, 0.8326, 0.0492], ["O", "2i", 0.2067, 0.2262, 0.2678], ["O", "2i", 0.3771, 0.2686, 0.0412]], "relaxed_in": "r²SCAN+rVV10", "starting_structure": "a measured one from the Crystallography Open Database"}, "values": {"filled_shells": {"N 2p": {"electrons_per_atom": 3.6, "centre_eV": -3.26, "lower_mark_eV": -9.3, "upper_mark_eV": -0.2}, "H 1s": {"electrons_per_atom": 0.6, "centre_eV": -5.41, "lower_mark_eV": -9.2, "upper_mark_eV": -2.4}, "U 6d": {"electrons_per_atom": 1.7, "centre_eV": -3.24, "lower_mark_eV": -5.7, "upper_mark_eV": -1.5}, "U 5f": {"electrons_per_atom": 2.6, "centre_eV": -1.58, "lower_mark_eV": -3.6, "upper_mark_eV": -0.5}, "C 2p": {"electrons_per_atom": 2.6, "centre_eV": -4.43, "lower_mark_eV": -9.3, "upper_mark_eV": -0.5}, "O 2p": {"electrons_per_atom": 4.6, "centre_eV": -2.65, "lower_mark_eV": -6.3, "upper_mark_eV": -0.6}}, "shares_within_0.3_eV_of_the_valence_band_top_percent": {"C 2p": 37, "O 2p": 27, "N 2p": 24, "H 1s": 4, "U 5f": 2, "the rest": 6}, "shares_within_0.3_eV_of_the_conduction_band_bottom_percent": {"U 5f": 97, "O 2p": 2, "C 2p": 1, "the rest": 1}, "shares_of_the_highest_filled_state_percent": {"C 2p": 44, "O 2p": 28, "N 2p": 19, "H 1s": 3, "U 5f": 1, "the rest": 5}, "shares_of_the_lowest_empty_state_percent": {"U 5f": 97, "C 2p": 1, "O 2p": 1, "the rest": 1}}, "ground_state": {"method": "r²SCAN+rVV10", "program": "our DFT code", "energy_above_hull_meV_per_atom": 179, "magnetic_order": "none"}, "notes_on_the_results": {"notes": ["The remaining notes are on the crystal's structure and ground state.", "Its volume ends 8% smaller than in the measured structure from which it began. The calculation leaves out thermal and zero-point expansion."]}, "run_times": {"this_property": ["Our DFT code, r²SCAN+rVV10 single point with density of states (35 atoms, 60 k-points, 693-point k-mesh for the density of states): 1.9 min on 16 vCPUs (AMD EPYC)."]}}